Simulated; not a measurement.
{"formula": "Cs3SrZn2F9", "space_group": "P-3m1", "property": "refractive index and optical absorption", "method": {"name": "r²SCAN by independent particles, moved to HSE06's gap, without excitons, local fields, phonons or spin–orbit coupling", "program": "dft", "known_error": "In our tests on 54 crystals with direct gaps over 1.2 eV, it missed the refractive index measured below the gap by 3% on average, while Abbe numbers were about a quarter too high, and absorption near the edge was often only half the measured."}, "notes": ["The onsets rest on HSE06's gap, which is too narrow in such halides, and leave out excitons, which lower a real edge and so take back part of that error. In our tests on five, that gap lay from 1.5 eV under the measured edge of absorption to 0.3 above it.", "The remaining notes are on the crystal's structure and ground state.", "The gap of a halide in r²SCAN is typically 25 to 35% too narrow, by our tests."], "values": {"refractive_index_at_long_wavelengths": 1.55, "electronic_permittivity": 2.39, "refractive_index_at_589_nm": 1.56, "birefringence_at_long_wavelengths": 0.0, "birefringence_at_589_nm": 0.0, "abbe_number": 89, "onset_of_direct_absorption_at_1_per_μm_eV": 7.82, "onset_above_band_gap_eV": 0.53, "onset_of_direct_absorption_at_10_per_μm_eV": 8.56, "direct_absorption_at_589_nm_per_μm": 0, "efficiency_of_an_ideal_solar_cell_0.5_μm_thick_by_direct_absorption_percent": 0.0}, "structure": {"cell": {"a": 6.179, "c": 7.611}, "sites": [["Cs", "1a", 0, 0, 0], ["Cs", "2d", "1/3", "2/3", 0.3257], ["Sr", "1b", 0, 0, 0.5], ["Zn", "2d", "1/3", "2/3", 0.8467], ["F", "3e", 0.5, 0, 0], ["F", "6i", 0.1802, 0.8198, 0.6878]], "relaxed_in": "r²SCAN", "starting_structure": "a calculated one from the Alexandria database"}, "ground_state": {"method": "r²SCAN", "program": "dft", "energy_above_hull_meV_per_atom": 29, "magnetic_order": "none"}, "notes_on_the_results": {"notes": ["Every transition is moved up by 1.61 eV, which makes the least direct gap 7.29 eV, as in HSE06. That is also its band gap.", "The transition across r²SCAN's least direct gap, at Γ, is weak: its Kane energy 2|p|²/m is 0.29 eV, as a mean over polarisations (0.43 across c and 0.00 along c). That is summed over the 2 transitions within about 0.03 eV of the lowest. The first transition at that point whose mean Kane energy is 1 eV or more lies 0.83 eV higher.", "Direct absorption that is under 1 per μm, but can still matter in a thick piece, begins at the least direct gap of 7.29 eV.", "Some polarisation reaches 1 per μm at 7.68 eV, and at 8.22 eV all of them do, a spread of 0.54 eV. By axis, it is first reached at 7.68 eV across c and 8.22 eV along c.", "Up to 14 eV, the mean ε₂, smoothed by 0.1 eV, has peaks of 1.3 at 10.6 eV and 2.5 at 11.8 eV."]}, "run_times": {"this_property": ["HSE06 single point with band energies (15 atoms, 18 k-points, bands at 2 k-points): 17 s on 16 vCPUs (AMD EPYC).", "r²SCAN single point with independent-particle optics (15 atoms, 100 k-points, 122 bands, k·p interpolation between the k-points): 64 s on 4 vCPUs (Intel Xeon).", "r²SCAN single point with independent-particle optics (15 atoms, 100 k-points, 1 k-point for the optics, 40 empty bands): 21 s on 4 vCPUs (Intel Xeon).", "Together these used 10 vCPU-minutes."]}}